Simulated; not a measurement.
{"formula": "BaS3", "space_group": "P-42_1m", "property": "band gap under pressure", "method": {"name": "r²SCAN+rVV10, from cells of slightly less and more volume with the shape and atoms relaxed, at 0 K", "program": "dft", "known_error": "In our tests of r²SCAN on nine mostly stiff crystals without moments, the gap's dE/d ln V was on average 1.0 eV from the measured one and its dE/dP 7 meV per GPa, though a soft crystal's error per GPa can be many times that."}, "notes": ["The remaining notes are on the crystal's structure and ground state.", "The gap in r²SCAN+rVV10 is typically 20 to 30% too narrow, by our tests."], "caution": "Some of these results are doubtful; see the notes after them.", "structure": {"cell": {"a": 6.874, "c": 4.16}, "sites": [["Ba", "2a", 0, 0, 0], ["S", "2c", 0, 0.5, 0.207], ["S", "4e", 0.1798, 0.6798, 0.4774]], "relaxed_in": "r²SCAN+rVV10", "starting_structure": "a calculated one from the Materials Project"}, "values": {"gap_slope_with_pressure_meV_per_GPa": null, "gap_slope_with_log_volume_eV": null, "least_direct_gap_slope_with_log_volume_eV": 0.27, "hydrostatic_bulk_modulus_GPa": 41.7}, "ground_state": {"method": "r²SCAN+rVV10", "program": "dft", "energy_above_hull_meV_per_atom": 0, "band_gap_eV": 1.76, "magnetic_order": "none"}, "notes_on_the_results": {"notes": ["With 2% less and more volume (steps of 0.02 in ln V), and the shape and atoms relaxed, the pressure changes by +0.88 and −0.79 GPa, which is a bulk modulus of 41.7 GPa. Each 1% of volume changes a by 0.30% and c by 0.40%.", "The r²SCAN+rVV10 gap changes by −2 meV when squeezed and by −12 meV when stretched. Those make no single slope, as the bottom of the conduction bands moves to another k-point when squeezed. The squeezed side alone gives a dE/d ln V of 0.08 eV and the stretched side −0.62, and neither counts as a result.", "The least direct gap changes by −5 meV when squeezed and by +6 meV when stretched, so its dE/d ln V is 0.27 eV and its dE/dP is −6.5 meV per GPa.", "A slope of under 1 eV in the volume is within the method's error, so even its sign is unsure.", "The remaining notes are on the crystal's structure and ground state.", "Learned potentials relaxed some other structures of this formula and put them higher, and DFT didn't calculate them, so one may still be lower."]}, "run_times": {"this_property": ["r²SCAN+rVV10 relaxation in a fixed cell, 5 runs (8 atoms, 192 k-points): from 6 s (1 step) to 14 s (3 steps) on 16 vCPUs (AMD EPYC), summing to 50 s.", "r²SCAN+rVV10 single point with band energies, 3 runs (8 atoms, 48 k-points, bands at 37 k-points): 8 s each on 4 vCPUs (AMD EPYC), summing to 24 s.", "Together these used 15 vCPU-minutes."]}}